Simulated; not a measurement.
{"formula": "Na2Ag2US4", "space_group": "C2/m", "property": "relaxed structure and formation energy", "method": {"name": "r²SCAN", "program": "dft", "known_error": "On compounds of Pa to Cm in our tests, with or without rVV10, it missed over 50 measured formation enthalpies by 0.07 to 0.08 eV per atom and 147 volumes by 2.2% on average. Its competing phases and elements may have used any of our builds. Put on one zero, their energies agreed within 0.13 meV per atom in nine of ten, but about one magnetic run in fifty ended in another state."}, "notes": ["A learned potential took the relaxation's first steps, and DFT finished it. No distortion of lower symmetry was looked for, except any that an order of spins or orbitals brings, so the crystal may be unstable against one.", "The values with spin–orbit coupling rest on a further run, with no atom moved and the spins started along c. All the others leave it out. With Pa to Cm we haven't tested the coupling's effect on the formation energy against measurement, and it can differ much between functionals and between programs.", "The hull is built from a list of measured and predicted phases of these elements, in the same method. Most of those were relaxed by a learned potential and then loosely by DFT, which in a few left the potential's cell as it was.", "In our tests the cohesive energies of 22 transition metals missed by 0.4 eV per atom on average, and a compound carries its elements' errors in proportion.", "In our tests the cohesive energies of Th to Cm missed by up to 1 eV per atom.", "A label such as S1 counts that element's sites, in the structure's order.", "The formation energy is relative to bcc Na, fcc Ag, α-U and orthorhombic S₈.", "Our list of phases has no other structure of this formula, so none was compared.", "A partly filled 5f shell has several states in r²SCAN, and a calculation can end in one that is up to 0.1 eV per atom above the lowest, with another gap and another ranking of the magnetic orders.", "The moments on uranium are the spins alone, without the orbital moment, which opposes the spin and is usually as large or larger. The real moments on uranium, and their order, may be quite different, or they may vanish.", "Uranium has no stable isotope, so this crystal is radioactive.", "With spin–orbit coupling a gap in r²SCAN is usually too narrow, so it needn't be nearer the real one than the gap without.", "r²SCAN can choose the wrong magnetic order, or give one to a crystal that really has none."], "caution": "Some of these results are doubtful; see the notes after them.", "structure": {"cell": {"a": 14.998, "b": 4.048, "c": 7.588, "beta": 118.95}, "sites": [["Na", "4i", 0.1519, 0, 0.5465], ["Ag", "4i", 0.3256, 0, 0.0454], ["U", "2a", 0, 0, 0], ["S", "4i", 0.2078, 0, 0.2094], ["S", "4i", 0.486, 0, 0.7418]], "relaxed_in": "r²SCAN", "before_relaxation": {"source": "a calculated one from the Alexandria database", "space_group": "C2/m", "cell": {"a": 15.06, "b": 4.025, "c": 7.598, "beta": 118.52}, "sites": [["Na", "4i", 0.1516, 0, 0.5482], ["Ag", "4i", 0.3271, 0, 0.0475], ["U", "2a", 0, 0, 0], ["S", "4i", 0.2061, 0, 0.2088], ["S", "4i", 0.4853, 0, 0.7424]]}}, "values": {"formation_energy_eV_per_atom": -1.145, "energy_above_hull_meV_per_atom": 42, "cohesive_energy_eV_per_atom": 3.94, "band_gap_eV": 0.57, "gap_is_direct": false, "least_direct_gap_eV": 0.65, "density_g_per_cm3": 5.17, "volume_Å3_per_atom": 22.39, "magnetic_order": "ferromagnetic", "kind_of_order_is_decided_in_this_method": false, "net_moment_μB_per_formula_unit": 2.0, "formation_energy_with_spin_orbit_eV_per_atom": -1.144, "band_gap_with_spin_orbit_eV": 0.46, "dimensions_of_bonding": 3, "is_polar": false, "nearest_neighbours_Å": {"Ag–S": 2.49, "U–S": 2.73, "Na–S": 2.86}, "neighbours": {"Na": "5 S (2 at 2.86, 2 at 2.96 and 1 at 3.05 Å) [NaS₅ square pyramid]", "Ag": "4 S (1 at 2.49, 1 at 2.61 and 2 at 2.67 Å), 2 Ag at 2.86 Å, 1 Na at 3.40 Å and 2 U at 3.45 Å [AgS₄ tetrahedron, angles 98 to 121°]", "U": "6 S (2 at 2.73 and 4 at 2.75 Å) and 4 Ag at 3.45 Å [US₆ octahedron, angles 85 to 95°]", "S1": "3 Ag (1 at 2.61 and 2 at 2.67 Å), 1 U at 2.73 Å and 3 Na (2 at 2.86 and 1 at 3.05 Å)", "S2": "1 Ag at 2.49 Å, 2 U at 2.75 Å and 2 Na at 2.96 Å"}, "shortest_distances_of_other_pairs_Å": {"Na–U": 3.64, "Na–Na": 3.91}, "lowest_mixture_of_other_formulas": [{"formula": "Na2US3", "space_group": "C2/m", "share_of_atoms": 0.667, "formation_energy_eV_per_atom": -1.719, "structure_is_from": "the Materials Project"}, {"formula": "Ag2S", "space_group": "Cmcm", "share_of_atoms": 0.333, "formation_energy_eV_per_atom": -0.125, "structure_is_from": "the Materials Project"}], "energy_above_that_mixture_meV_per_atom": 42}, "notes_on_the_results": {"notes": ["Another state ties with parallel spins, which are shown by convention.", "Through its 5 S, Na shares a face with 1 U, edges with 4 Na and 1 Ag, and corners with 9 Ag and 4 U. Through its 4 S, Ag shares edges with 1 Na, 2 Ag and 2 U, and corners with 9 Na, 2 Ag (Ag–S–Ag 98°) and 1 U. Through its 6 S, U shares faces with 2 Na, edges with 4 Ag and 2 U, and corners with 8 Na and 2 Ag.", "The magnetic order is undecided, since the lowest states are too close to rank with confidence.", "The magnetic order is in doubt, since the runs that ranked the orders may have filled the orbitals differently.", "The band gap is indirect, from the zone-boundary point k = (0, 0, 0.5) to the zone-boundary point k = (1, 0, 0). Both edges of the gap belong to the majority spin. The least direct gap within one spin lies at the zone-boundary point k = (1, 0, 0). r²SCAN puts the filled 5f levels of uranium too high and the empty ones too low, so the real gap may be much wider than r²SCAN's. Here k is in the reciprocal axes of the conventional cell.", "Spin–orbit coupling changes the gap by at most a third, and on average narrows the direct gaps by under a third of the least one, so the bands are taken not to be inverted by it."]}, "run_times": {"relaxation_and_ground_state": ["The learned potential PET-OMat, first guess at the structure, which DFT may not use (9 atoms): 11 s on 4 vCPUs (AMD EPYC).", "r²SCAN single point, 8 runs: from 8 s (9 atoms, 60 k-points, light settings) to 38 s (18 atoms, 30 k-points, spin-polarised, light settings) on 4 vCPUs (Intel Xeon), summing to 2.9 min.", "r²SCAN single point, 7 runs (spin-polarised): from 12 s (9 atoms, 200 k-points) to 41 s (18 atoms, 36 k-points, light settings) on 16 vCPUs (Intel Xeon), summing to 2.4 min.", "r²SCAN relaxation, 3 runs (spin-polarised): from 56 s (18 atoms, 54 k-points, 2 steps) to 2.9 min (9 atoms, 200 k-points, 7 steps) on 16 vCPUs (Intel Xeon), summing to 6.1 min.", "r²SCAN single point, 2 runs (18 atoms, 108 k-points, spin-polarised): 3.1 min each on 16 vCPUs (Intel Xeon).", "r²SCAN single point with band energies, 2 runs (9 atoms, 200 k-points, spin-polarised): 13 s (bands at 20 k-points) and 36 s (bands at 181 k-points) on 16 vCPUs (Intel Xeon).", "r²SCAN single point with band energies (9 atoms, 60 k-points, bands at 12 k-points, spin-polarised): 33 s on 4 vCPUs (Intel Xeon).", "r²SCAN+SOC single point with band energies, 2 runs (9 atoms, 60 k-points): 19 s (bands at 12 k-points) and 21 s (with a search for the band edges over many further k-points) on 16 vCPUs (Intel Xeon).", "Together these used 4.6 vCPU-hours."]}}